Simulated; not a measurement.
{"formula": "PdSeO3", "space_group": "C2/m", "property": "electric field gradients and quadrupole couplings", "method": {"name": "r²SCAN+rVV10", "program": "dft", "known_error": "In our tests on 74 crystals, 83 quadrupole couplings of various elements lay typically 10% from the measured ones, and within 25% four times in five, though small ones can be far off."}, "notes": ["The gradients are for atoms at rest. Vzz is the tensor's principal value of largest size. A coupling is the size of eQVzz/h, for the isotope's tabulated quadrupole moment Q (Stone, IAEA, INDC(NDS)-0833, 2021). A site's number counts its element's sites in the structure's order."], "caution": "The crystal's structure or ground state is in some doubt; see the notes after the results.", "values": {"sites": {"Pd": {"Vzz_1e21_V_per_m2": null}, "Se": {"Vzz_1e21_V_per_m2": -35.7, "asymmetry": 0.19}, "O1": {"Vzz_1e21_V_per_m2": -16.4, "asymmetry": 0.59, "Vzz_axis": "at 86° to its shortest bond (to Se)", "isotope": "17O", "quadrupole_coupling_size_MHz": 10.1, "highest_NQR_line_MHz": 2.87}, "O2": {"Vzz_1e21_V_per_m2": 13.9, "asymmetry": 0.42, "Vzz_axis": "at 12° to its shortest bond (to Se)", "isotope": "17O", "quadrupole_coupling_size_MHz": 8.6, "highest_NQR_line_MHz": 2.5}}}, "structure": {"cell": {"a": 6.582, "b": 7.082, "c": 7.017, "beta": 117.35}, "sites": [["Pd", "4e", 0.25, 0.25, 0], ["Se", "4i", 0.1691, 0, 0.3556], ["O", "4i", 0.1136, 0, 0.8655], ["O", "8j", 0.2244, 0.3083, 0.7096]], "relaxed_in": "r²SCAN+rVV10", "starting_structure": "a calculated one from the Materials Project"}, "ground_state": {"method": "r²SCAN+rVV10", "program": "dft", "energy_above_hull_meV_per_atom": 7, "magnetic_order": "none"}, "notes_on_the_results": {"notes": ["In 10²¹ V/m², Vzz comes out as −21.3 (asymmetry 0.17) at Pd. That isn't given as a value, since it's what is left of large parts that cancel, on which our codes have disagreed.", "By Löwdin's projections, O1's p orbital along the axis of Vzz holds 1.90 electrons, and the two across it 1.51 each on average; O2's p orbital along the axis of Vzz holds 1.39 electrons, and the two across it 1.76 each on average. These counts move charge from anions to cations, so they compare only between sites with like neighbours, and to about 0.03 electron. In our tests such counts followed large changes of a gradient, but not always those of about 10%.", "The remaining notes are on the crystal's structure and ground state.", "In our tests on compounds of Rh, Ir, Pd, Pt or Au with oxygen or a halogen, so narrow a gap in r²SCAN+rVV10 was typically 45 to 65% narrower than HSE06's, which may itself be too wide."]}, "run_times": {"this_property": ["r²SCAN+rVV10 single point with electric field gradients (10 atoms, 288 k-points): 5 s on 16 vCPUs (AMD EPYC).", "r²SCAN+rVV10 single point (10 atoms, 288 k-points): 9 s on 16 vCPUs (AMD EPYC).", "Together these used 3.7 vCPU-minutes."]}}